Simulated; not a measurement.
{"formula": "K5AsS4Br2", "space_group": "Amm2", "property": "orbital make-up of the electronic states", "method": {"name": "r²SCAN+rVV10, with Löwdin's projections of the states", "program": "our DFT code", "known_error": "In our tests on 61 crystals, our DFT code and VASP agreed within 0.05 eV on a centre and 1 point on a share nine times in ten, but another choice of orbitals often changes a share by 10 to 60% of itself, and typically moves a centre by 0.1 eV, or by 0.3 for an early metal's d and 0.7 for a metal's p."}, "notes": ["Our DFT code projects the states on free atoms' orbitals, made orthogonal by Löwdin's method, and our own script averages over energy, so counts and shares are approximate.", "A shell's centre is the mean energy of the middle 80% of its filled states, over all its element's atoms, and its marks are the means around their 10% and 90% points. Its count includes its share of the bonds, so a formally empty shell has one too.", "Energies are from the valence-band top, and states are counted down to −17 eV. A shell may have gaps between its marks, so its centre is a mean and needn't be a level. Weight in a distant band can pull a mark far out, and the centre too.", "The shares of the highest filled and the lowest empty state are means over any states that are degenerate with them. Those within 0.3 eV can differ, since a flatter band nearby can outweigh that state.", "The rest of the states lies in shells that aren't named, such as most elements' outer s, or in no orbital, as between the atoms. Most metals' empty p shells aren't projected on, so their neighbours' counts and shares take in part of that weight.", "These states are calculated without spin–orbit coupling, which would split Br 4p.", "The remaining notes are on the crystal's structure and ground state.", "The gap in r²SCAN+rVV10 is typically 20 to 30% too narrow, by our tests."], "values": {"filled_shells": {"K 3p": {"electrons_per_atom": 6.0, "centre_eV": -12.9, "lower_mark_eV": -13.1, "upper_mark_eV": -12.7}, "As 4s": {"electrons_per_atom": 1.4, "centre_eV": -12.51, "lower_mark_eV": -14.8, "upper_mark_eV": -7.8}, "As 4p": {"electrons_per_atom": 2.7, "centre_eV": null, "lower_mark_eV": null, "upper_mark_eV": -3.7}, "S 3p": {"electrons_per_atom": 4.9, "centre_eV": -1.35, "lower_mark_eV": null, "upper_mark_eV": -0.2}, "Br 4p": {"electrons_per_atom": 5.8, "centre_eV": -1.84, "lower_mark_eV": -2.3, "upper_mark_eV": -1.1}}, "shares_within_0.3_eV_of_the_valence_band_top_percent": {"S 3p": 97, "Br 4p": 1, "the rest": 2}, "shares_within_0.3_eV_of_the_conduction_band_bottom_percent": {"S 3p": 58, "As 4s": 25, "Br 4p": 1, "the rest": 16}, "shares_of_the_highest_filled_state_percent": {"S 3p": 98, "Br 4p": 1, "the rest": 2}, "shares_of_the_lowest_empty_state_percent": {"S 3p": 58, "As 4s": 25, "Br 4p": 1, "the rest": 16}}, "structure": {"cell": {"a": 9.571, "b": 10.552, "c": 7.639}, "sites": [["K", "2a", 0, 0, 0], ["K", "8f", 0.2682, 0.1937, 0.4712], ["As", "2b", 0.5, 0, 0.9452], ["S", "4c", 0.3147, 0, 0.1111], ["S", "4e", 0.5, 0.1644, 0.7738], ["Br", "4d", 0, 0.2285, 0.7247]], "relaxed_in": "r²SCAN+rVV10", "starting_structure": "a calculated one from the Alexandria database"}, "ground_state": {"method": "r²SCAN+rVV10", "program": "our DFT code", "energy_above_hull_meV_per_atom": 62, "magnetic_order": "none"}, "notes_on_the_results": {"notes": ["Part of As 4p lies far down, among the s bands, which pull its lower mark down to −11.7 eV, and can pull its centre too, which comes out at −6.25 eV, so neither is given as a value.", "Part of S 3p lies far down, among the s bands, which pull its lower mark down to −4.4 eV, so that isn't given as a value.", "The highest energy at which K 3p holds most of the states is −12.56 eV, and the next band begins 0.85 eV above that."]}, "run_times": {"this_property": ["Our DFT code, r²SCAN+rVV10 single point with density of states (12 atoms, 48 k-points, 486-point k-mesh for the density of states): 54 s on 16 vCPUs (Intel Xeon)."]}}